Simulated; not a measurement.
{"subject": "Segregation of Zn to the coincidence interface of Cu(111) with Ta-terminated trigonal Ta2N(0001)", "series": ["Guests at the coincidence interface of Cu(111) with Ta-terminated trigonal Ta2N(0001), in which the guest changes", "Zn at the interfaces of Cu (fcc), in which the other material or the faces that meet changes"], "method": "Plane-wave PAW r²SCAN, at a cutoff of 510 eV, with no spin–orbit coupling, zero-point energy or entropy. The periodic cell has 145 sites and one guest for every 0.72 nm² of the interface, 9.1 Å from its images. Its size is fixed, and its second interface, whose atoms are held, is 14.7 Å away across the Cu. The learned potential PET-MAD proposed forms at the interface from 25 starts. r²SCAN relaxed 9 of those forms, mostly the likeliest to be lowest. The perfect crystal, in a cell of 108 sites, was searched likewise. The starts had the guest both on sites and in holes, and an atom that it replaces goes to the perfect crystal. A guest beside a vacancy wasn't tried, and a large one may lie lower there. Nor was it tried on the sites of the Ta2N or inside that, where it may lie lower. Relaxations ran to 0.015 eV/Å, looser than the program's default, on 6 k-points with a Gaussian smearing of 0.25 eV. Each energy is a single point on 34 k-points, at a smearing of 0.15 eV, with a search for lower electronic states, extrapolated to no smearing. In those the program solves a few k-points and interpolates to the rest, which isn't its default, and the search's trials take a coarser mesh. The other cells' meshes are about as dense. The other methods are such single points on r²SCAN's lowest structures, scaled to their own volume of Cu: PBEsol (480 eV, lengths × 0.9964) and RPBE (480 eV, lengths × 1.0269). Neighbours are an element's atoms up to 1.25 times as far as its nearest. A segregation energy is a form's energy less that of the guest's lowest form in the perfect crystal, so a negative one means that the interface binds it. Whether the guest would dissolve or precipitate isn't tested.", "known_errors": "In our tests on 6 cases at interfaces, twice the area moved the lowest segregation energy by 0.04 eV on average (8% of the mean size, and at most 0.11 eV), and the change in the work of separation by 0.07 eV on average (8% of the mean size, and at most 0.18 eV). Harder searches on other potentials found a form over 0.05 eV lower, in the bulk or at the interface, in none of 20 random cases, and on the faces in 4 of 20. None of those tests had a compound wire or SiO2. ", "lab_check": "Too few measurements could be compared to pass or fail our segregation energies at interfaces. Against the only one, a loosely measured enthalpy at Al's interface with Al₂O₃, r²SCAN bound the guest too weakly, by 57% of the measured size.", "clean_interface": {"method": "r²SCAN", "surface_cells_of_wire_and_partner": [13, 9], "angle_between_their_shortest_lattice_vectors_deg": 13.9, "wire_strain_percent": 0, "partner_principal_strains_percent": [-1.2, -1.2], "wire_thickness_A": 14.7, "partner_thickness_A": 9.8, "wire_atoms_in_a_full_layer": 13, "wire_atoms_added_at_the_interface": 0, "wires_outer_layers": [{"atoms": 13, "spacing_from_the_partners_first_layer_A": 2.23}], "pairs_across_the_interface": {"Cu-N": {"shortest_A": 3.5}, "Cu-Ta": {"shortest_A": 2.48, "within_3.62_A": {"pairs_per_nm2": 51.4, "mean_A": 2.85}}}, "work_of_separation_J_m2": 3.96, "work_of_parting_one_layer_within_the_wire_J_m2": 2.92, "found_by": "learned potentials' searches over translations and the number of the wire's atoms, with the lowest forms relaxed in r²SCAN. The orientation and termination were chosen, and the interface was kept sharp."}, "in_the_perfect_crystal": [{"form": "in place of Cu", "r²SCAN": {"site_without_the_guest": {"neighbours": "12 Cu at a mean 2.53 Å", "Voronoi_volume_A3": 11.4}, "guest_to_neighbours_A": {"Cu": [2.54, 2.54, 2.54, 2.54, 2.54, 2.54, 2.54, 2.54, 2.54, 2.54, 2.54, 2.54]}, "guest_Voronoi_volume_A3": 11.6, "largest_move_of_the_host_A": 0.02, "guest_Bader_charge_e": 0.24}}], "at_the_interface": [{"form": "in place of Cu, 3.1 Å from the plane", "such_places_per_nm2": 1.39, "r²SCAN": {"site_without_the_guest": {"neighbours": "12 Cu at a mean 2.55 Å", "Voronoi_volume_A3": 11.8}, "guest_to_neighbours_A": {"Cu": [2.55, 2.55, 2.55, 2.56, 2.57, 2.57, 2.57, 2.57, 2.58, 2.59, 2.59, 2.59]}, "guest_Voronoi_volume_A3": 12.0, "largest_move_of_the_host_A": 0.03, "guest_Bader_charge_e": 0.24, "segregation_energy_eV": -0.05}}, {"form": "in place of Cu, 3.1 Å from the plane", "such_places_per_nm2": 4.17, "r²SCAN": {"site_without_the_guest": {"neighbours": "12 Cu at a mean 2.55 Å", "Voronoi_volume_A3": 11.7}, "guest_to_neighbours_A": {"Cu": [2.46, 2.52, 2.52, 2.52, 2.54, 2.57, 2.58, 2.58, 2.6, 2.61, 2.63, 2.69]}, "guest_Voronoi_volume_A3": 12.0, "largest_move_of_the_host_A": 0.04, "guest_Bader_charge_e": 0.23, "segregation_energy_eV": -0.02}}, {"form": "in place of Cu, 1.1 Å from the plane", "such_places_per_nm2": 4.17, "r²SCAN": {"site_without_the_guest": {"neighbours": "8 Cu at a mean 2.52 Å and 3 Ta at a mean 2.82 Å", "Voronoi_volume_A3": 12.5}, "guest_to_neighbours_A": {"Cu": [2.39, 2.44, 2.51, 2.51, 2.54, 2.56, 2.56, 2.66], "Ta": [2.73, 2.84, 3.02]}, "guest_Voronoi_volume_A3": 12.8, "largest_move_of_the_host_A": 0.04, "guest_Bader_charge_e": 0.03, "segregation_energy_eV": -0.01}}, {"form": "in place of Cu, 3.2 Å from the plane", "such_places_per_nm2": 4.17, "r²SCAN": {"site_without_the_guest": {"neighbours": "12 Cu at a mean 2.55 Å", "Voronoi_volume_A3": 11.7}, "guest_to_neighbours_A": {"Cu": [2.43, 2.49, 2.5, 2.52, 2.56, 2.57, 2.58, 2.59, 2.59, 2.6, 2.68, 2.77]}, "guest_Voronoi_volume_A3": 12.0, "largest_move_of_the_host_A": 0.05, "guest_Bader_charge_e": 0.24, "segregation_energy_eV": -0.01}}, {"form": "in place of Cu, 3.2 Å from the plane", "such_places_per_nm2": 4.17, "r²SCAN": {"site_without_the_guest": {"neighbours": "12 Cu at a mean 2.53 Å", "Voronoi_volume_A3": 11.4}, "guest_to_neighbours_A": {"Cu": [2.48, 2.5, 2.5, 2.52, 2.53, 2.53, 2.55, 2.55, 2.57, 2.57, 2.6, 2.67]}, "guest_Voronoi_volume_A3": 11.7, "largest_move_of_the_host_A": 0.03, "guest_Bader_charge_e": 0.23, "segregation_energy_eV": -0.01}}, {"form": "in place of Cu, 1.0 Å from the plane", "such_places_per_nm2": 4.17, "r²SCAN": {"site_without_the_guest": {"neighbours": "8 Cu at a mean 2.52 Å and 3 Ta at a mean 2.79 Å", "Voronoi_volume_A3": 12.6}, "guest_to_neighbours_A": {"Cu": [2.4, 2.46, 2.49, 2.54, 2.55, 2.55, 2.56, 2.64, 2.99], "Ta": [2.72, 2.82, 3.02]}, "guest_Voronoi_volume_A3": 12.8, "largest_move_of_the_host_A": 0.04, "guest_Bader_charge_e": -0.02, "segregation_energy_eV": 0.01}}, {"form": "in place of Cu, 1.1 Å from the plane (the roomiest site)", "such_places_per_nm2": 4.17, "r²SCAN": {"site_without_the_guest": {"neighbours": "9 Cu at a mean 2.56 Å and 2 Ta at a mean 2.74 Å", "Voronoi_volume_A3": 12.6}, "guest_to_neighbours_A": {"Cu": [2.44, 2.44, 2.45, 2.5, 2.51, 2.51, 2.52, 2.75, 3.03], "Ta": [2.66, 2.92, 3.26]}, "guest_Voronoi_volume_A3": 12.8, "largest_move_of_the_host_A": 0.07, "guest_Bader_charge_e": 0.05, "segregation_energy_eV": 0.03}}, {"form": "in place of Cu, 1.5 Å from the plane (the tightest site)", "such_places_per_nm2": 1.39, "r²SCAN": {"site_without_the_guest": {"neighbours": "9 Cu at a mean 2.44 Å and 1 Ta at a mean 2.48 Å", "Voronoi_volume_A3": 11.2}, "guest_to_neighbours_A": {"Cu": [2.37, 2.37, 2.38, 2.48, 2.48, 2.48, 2.5, 2.5, 2.5], "Ta": [2.56]}, "guest_Voronoi_volume_A3": 11.4, "largest_move_of_the_host_A": 0.04, "guest_Bader_charge_e": 0.03, "segregation_energy_eV": 0.1}}], "lowest_form": {"segregation_energy_eV": {"r²SCAN": -0.05, "PBEsol": -0.05, "RPBE": -0.06}, "agreement": "In RPBE the interface binds the guest. In r²SCAN and PBEsol the value is within 0.05 eV of zero. They span 0.01 eV, or 17% of the largest."}, "cohesion": {"method": "The cell is parted between its two materials by 13 Å of vacuum, with a dipole correction, and relaxed. The change in the work of separation is the guest's energy on the faces less that in its lowest form at the interface (Rice and Wang's measure), so a positive one strengthens it and a negative one embrittles it. This is ideal brittle parting, with no plasticity, and it matters only as far as the guest gathers there. r²SCAN relaxed 3 of the potential's forms on the faces. The two materials stay joined at the cell's second interface.", "lab_check": "This sort missed its lab check, of the sign of a guest's effect on adhesion. With the guest in the lowest form that counted on either face, r²SCAN (in some cases r²SCAN+rVV10) had the right sign in 12 of 13 cases where it lowers a measured adhesion, and in 6 of 11 where it raises one (3 of 11 before we found values on oxides' faces unsound, and stopped counting them). With the guest kept on the wire's face those were 9 of 13 and 9 of 11. Most of the measurements are loose, and a bare face can be far more reactive than a real one.", "doubts": ["Some of these results are doubtful; see the notes after them."], "with_the_guest_on_the_face_of_the_wire": {"form": "in place of Cu, in the outermost plane of the face of Cu", "r²SCAN": {"site_without_the_guest": {"neighbours": "9 Cu at a mean 2.52 Å"}, "guest_to_neighbours_A": {"Cu": [2.54, 2.54, 2.54, 2.54, 2.54, 2.54, 2.62, 2.63, 2.63]}, "largest_move_of_the_host_A": 0.03, "guest_Bader_charge_e": 0.19, "change_in_work_function_eV": 0.0, "segregation_energy_eV": -0.24}, "change_in_work_of_separation_eV_per_guest": {"r²SCAN": -0.19, "PBEsol": -0.19, "RPBE": -0.12}, "at_this_coverage": {"r²SCAN": {"J_m2": -0.04, "percent_of_the_clean_work": -1.1}}, "agreement": "The methods agree on the sign. In r²SCAN, PBEsol and RPBE it lowers the work of separation of the interface. They span 0.07 eV, or 37% of the largest."}, "with_the_guest_on_the_face_of_the_other_material": {"form": "added, 2.0 Å beyond the outermost plane of the face of Ta2N", "r²SCAN": {"guest_to_neighbours_A": {"Ta": [2.68, 2.68, 2.68]}, "largest_move_of_the_host_A": 0.04, "guest_Bader_charge_e": -0.31, "change_in_work_function_eV": -0.43, "segregation_energy_eV": -0.01}, "change_in_work_of_separation_eV_per_guest": {"r²SCAN": 0.04, "PBEsol": 0.02}, "at_this_coverage": {"r²SCAN": {"J_m2": 0.01, "percent_of_the_clean_work": 0.2}}}, "notes_on_the_results": {"doubts": ["The clean Cu parts more easily within itself, so this isn't where the joint would break, and its own atoms may also gain by staying on the other face."]}}, "structure": {"about": "The lowest form at the interface, relaxed in r²SCAN, in Å, from the guest outwards. The interface is normal to z.", "cell": [[8.849, 2.19, 0.0], [-6.321, 6.569, 0.0], [0.0, 0.0, 24.458]], "atoms": "Zn 0.00 0.00 0.00; Cu -1.22 -2.23 -0.02; Cu -1.32 2.18 -0.02; Cu 2.55 0.06 -0.02; Cu -2.56 -0.10 -0.08; Cu 1.19 2.27 -0.09; Cu 1.37 -2.17 -0.09; Cu 1.35 -0.58 2.11; Cu -1.19 -0.87 2.11; Cu -0.16 1.47 2.11; Cu -1.27 0.73 -2.13; Cu 0.00 -1.46 -2.13; Cu 1.27 0.73 -2.14; Cu 0.40 -2.83 2.02; Cu -2.65 1.08 2.02; Cu 2.26 1.77 2.02; Cu -2.52 -1.48 -2.15; Cu -0.02 2.92 -2.16; Cu 2.54 -1.44 -2.15; Ta 0.00 0.01 4.29; Cu -3.75 2.16 -0.21; Cu -2.62 -2.77 2.06; Cu 3.71 -0.88 2.06; Cu -1.09 3.66 2.06; Cu 3.83 -2.19 -0.09; Cu -3.78 0.72 -2.20; Cu 1.27 -3.63 -2.20; Cu 2.51 2.92 -2.20; Cu -2.51 2.93 -2.18; Cu -1.28 -3.64 -2.18; Cu 3.80 0.71 -2.18; Cu -1.26 -0.72 -4.23; Cu 1.26 -0.73 -4.23; Cu 0.01 1.45 -4.23; Cu 2.83 -3.20 1.99; Cu -4.19 -0.84 1.99; Cu 1.37 4.06 1.99; Cu 5.04 -0.03 -0.08; Cu -5.10 -0.02 -0.21; Cu 0.00 -2.91 -4.23; Cu -2.52 1.46 -4.23; Cu 2.53 1.45 -4.23; Ta 2.08 -2.16 4.24; Ta -2.92 -0.71 4.24; Ta 0.84 2.89 4.24; Ta -0.87 -2.90 4.24; Ta 2.95 0.70 4.24; Ta -2.08 2.22 4.24; Cu -5.05 1.46 1.66; Cu 5.06 -1.46 -2.16; Cu -2.53 -2.91 -4.23; Cu -3.78 -0.73 -4.23; Cu -1.26 3.65 -4.23; Cu 2.53 -2.91 -4.23; Cu 1.27 3.64 -4.23; Cu 3.79 -0.73 -4.23; N -1.26 -1.21 5.57; N 1.69 -0.48 5.57; N -0.42 1.71 5.57; Cu 0.01 0.00 -6.34; N 0.84 -3.41 5.52; N -3.38 0.99 5.52; N 2.54 2.45 5.52; Cu 6.31 -2.16 -0.08; Cu -6.32 2.24 -0.21; Ta -5.06 1.47 4.15; Cu -5.05 1.46 -4.23; Cu -1.24 -2.18 -6.30; Ta 5.05 -1.45 4.28; Cu -1.26 2.18 -6.30; Cu 2.52 0.01 -6.30; Cu -2.52 0.00 -6.31; Cu 1.27 -2.19 -6.31; Cu 1.27 2.20 -6.31; Ta 0.42 -1.70 6.83; Ta -1.69 0.50 6.83; Ta 1.27 1.23 6.83; N 3.78 -2.66 5.54; N 4.64 0.27 5.54; Cu 3.78 -2.19 -6.26; Cu -3.80 2.18 -6.29; Ta -2.53 -2.42 6.83; Ta 3.38 -0.96 6.83; Ta -0.84 3.42 6.83; Cu 5.06 0.02 -6.26; Cu -5.06 0.02 -6.28; Ta -4.63 -0.23 6.81; Ta -3.79 2.69 6.81; Cu 0.06 -1.47 -8.43; Cu -1.30 0.69 -8.43; Cu 1.26 0.79 -8.43; Cu -2.48 -1.50 -8.35; Cu 2.56 -1.40 -8.35; Cu -0.06 2.91 -8.35; N 6.75 -1.95 5.54; Cu -6.30 2.19 -6.28; Cu -1.21 -3.69 -8.30; Ta 0.01 0.00 9.17; Cu -2.59 2.91 -8.30; Cu 3.82 0.80 -8.30; Cu 6.34 -2.19 -6.26; Cu -3.80 0.73 -8.39; Cu 1.28 -3.65 -8.39; Cu 2.53 2.94 -8.39; Ta -0.84 -2.92 9.18; Ta -2.10 2.19 9.18; Ta -2.95 -0.73 9.18; Ta 2.96 0.73 9.18; Ta 0.85 2.93 9.18; Ta 2.12 -2.19 9.18; Cu 5.06 -1.46 -8.23; Ta -6.74 1.95 6.81; Ta -5.05 1.46 9.17; N -1.26 -1.22 10.43; N -0.42 1.71 10.43; N 1.70 -0.48 10.43; Ta 5.06 -1.46 9.20; Cu -1.14 -0.90 -10.54; Cu -0.19 1.45 -10.54; Cu 1.36 -0.55 -10.54; Cu -2.63 1.57 -10.50; Cu -0.03 -3.07 -10.50; Cu 2.68 1.51 -10.50; N -3.36 0.97 10.44; N 0.85 -3.40 10.44; N 2.53 2.44 10.44; Cu 3.98 -0.56 -10.29; Cu -3.54 -0.74 -10.45; Cu 2.42 -2.70 -10.45; Cu 1.14 3.44 -10.45; N 4.63 0.23 10.48; N 3.82 -2.68 10.48; Cu 4.83 -2.85 -10.29; Cu -5.05 1.46 -10.54; Ta -1.67 0.49 11.74; Ta 0.42 -1.69 11.74; Ta 1.27 1.21 11.74; Cu 6.38 -0.97 -10.29; Ta -2.52 -2.37 11.79; Ta -0.79 3.38 11.79; Ta 3.33 -1.00 11.79; N 6.74 -1.93 10.48; Ta -3.79 2.66 11.74; Ta -4.64 -0.23 11.74; Ta -6.72 1.95 11.74"}, "run_times": ["relaxations with the learned potential PET-MAD, which propose the guest's sites, 3 runs (108 to 145 atoms): 81 to 270 s each on 16 vCPUs (AMD EPYC, Intel Xeon).", "r²SCAN relaxation, 4 runs (108 to 109 atoms): 95 to 672 s each on 8 vCPUs (AMD EPYC, Intel Xeon).", "r²SCAN single point, with a search for lower electronic states, in the DFT code, 3 runs (108 to 145 atoms): 36 to 105 s each on one H200.", "PBEsol stresses of the perfect crystal, for its lattice, in the DFT code (1 atoms): 4 s on 16 vCPUs (AMD EPYC).", "PBEsol single point, with a search for lower electronic states, in the DFT code, 3 runs (108 to 145 atoms): 22 to 41 s each on one H200.", "RPBE stresses of the perfect crystal, for its lattice, in the DFT code (1 atoms): 5 s on 16 vCPUs (AMD EPYC).", "RPBE single point, with a search for lower electronic states, in the DFT code, 2 runs (108 to 145 atoms): 23 to 56 s each on one H200.", "RPBE single point, with a search for lower electronic states, in the DFT code, 5 runs (108 to 146 atoms): 30 to 61 s each on one H100.", "r²SCAN relaxation, in which at least one calculation stopped for want of memory: 472 s on 8 vCPUs (AMD EPYC).", "r²SCAN relaxation, 2 runs (145 atoms): 14 to 30 s each on one H200.", "r²SCAN relaxation, 10 runs (145 atoms): 260 to 955 s each on 16 vCPUs (AMD EPYC, Intel Xeon).", "r²SCAN single point, with a search for lower electronic states, in the DFT code, 9 runs (145 atoms): 1,326 to 3,285 s each on 16 vCPUs (AMD EPYC, Intel Xeon).", "PBEsol single point, with a search for lower electronic states, in the DFT code, 4 runs (145 to 146 atoms): 44 to 50 s each on one H100.", "PBEsol single point, with a search for lower electronic states, in the DFT code (145 atoms): 1,084 s on 16 vCPUs (AMD EPYC).", "RPBE single point, with a search for lower electronic states, in the DFT code (145 atoms): 978 s on 16 vCPUs (AMD EPYC).", "r²SCAN relaxation, 4 runs (145 to 146 atoms): 17 to 27 s each on one H100.", "r²SCAN single point, with a search for lower electronic states, in the DFT code, 3 runs (145 to 146 atoms): 86 to 91 s each on one H100."]}